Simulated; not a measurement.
{"formula": "Na2LiHgF6", "space_group": "P1", "property": "electric field gradients and quadrupole couplings", "method": {"name": "r²SCAN", "program": "dft", "known_error": "These runs use the DFT code's usual PAW data, as the ground state did."}, "notes": ["The gradients are for atoms at rest. Vzz is the tensor's principal value of largest size. A coupling is the size of eQVzz/h, for the isotope's tabulated quadrupole moment Q (Stone, IAEA, INDC(NDS)-0833, 2021). A site's number counts its element's sites in the structure's order.", "Spin–orbit coupling is left out, which can move the gradients at and beside Hg. In our tests it moved some heavy elements' by next to nothing, and Bi's in Bi₂Se₃ by over half.", "We haven't compared a gradient at Hg with measurement, so the known error doesn't cover it.", "The gradients are those of the magnetic state, whose order, uneven filling of the orbitals or slight distortion can give a site a gradient or an asymmetry that the structure's symmetry forbids. Where it makes a site's atoms differ, the largest is given. An NQR line leaves out the hyperfine field of that order, which would split it.", "The remaining notes are on the crystal's structure and ground state.", "r²SCAN can choose the wrong magnetic order, or give one to a crystal that really has none."], "caution": "The crystal's structure or ground state is in some doubt; see the notes after the results.", "structure": {"cell": {"a": 5.549, "b": 5.577, "c": 5.734, "alpha": 61.19, "beta": 62.66, "gamma": 61.43}, "sites": [["Na", "1a", 0, 0, 0], ["Na", "1a", 0.4715, 0.4947, 0.5068], ["Li", "1a", 0.2031, 0.2061, 0.3564], ["Hg", "1a", 0.703, 0.7023, 0.8666], ["F", "1a", 0.0832, 0.3949, 0.6246], ["F", "1a", 0.309, 0.9379, 0.1838], ["F", "1a", 0.425, 0.8318, 0.6469], ["F", "1a", 0.5704, 0.3348, 0.1385], ["F", "1a", 0.8209, 0.0747, 0.6495], ["F", "1a", 0.9323, 0.5711, 0.1397]], "relaxed_in": "r²SCAN", "starting_structure": "a calculated one from the Alexandria database"}, "values": {"sites": {"Na1": {"Vzz_1e21_V_per_m2": 0.66, "asymmetry": 0.49, "isotope": "23Na", "quadrupole_coupling_size_MHz": 1.65, "highest_NQR_line_MHz": 0.859}, "Na2": {"Vzz_1e21_V_per_m2": 1.22, "asymmetry": 0.17, "isotope": "23Na", "quadrupole_coupling_size_MHz": 3.07, "highest_NQR_line_MHz": 1.54}, "Li": {"Vzz_1e21_V_per_m2": -0.197, "asymmetry": 0.07, "isotope": "7Li", "quadrupole_coupling_size_MHz": 0.19, "highest_NQR_line_MHz": 0.095}, "Hg": {"Vzz_1e21_V_per_m2": -15.8, "asymmetry": 0.16, "Vzz_axis": "at 82° to its shortest bond (to F)", "isotope": "201Hg", "quadrupole_coupling_size_MHz": 148, "highest_NQR_line_MHz": 74.4}, "F1": {"Vzz_1e21_V_per_m2": 5.31, "asymmetry": 0.2}, "F2": {"Vzz_1e21_V_per_m2": 4.3, "asymmetry": 0.14}, "F3": {"Vzz_1e21_V_per_m2": 17.4, "asymmetry": 0.01}, "F4": {"Vzz_1e21_V_per_m2": 16.2, "asymmetry": 0.06}, "F5": {"Vzz_1e21_V_per_m2": 17.4, "asymmetry": 0.08}, "F6": {"Vzz_1e21_V_per_m2": 16.4, "asymmetry": 0.05}}}, "ground_state": {"method": "r²SCAN", "program": "dft", "energy_above_hull_meV_per_atom": 64, "magnetic_order": "ferromagnetic", "kind_of_order_is_decided_in_this_method": false}, "notes_on_the_results": {"notes": ["The remaining notes are on the crystal's structure and ground state.", "The crystal's relaxation began in space group R3 with 10 atoms in the primitive cell, and didn't keep that symmetry.", "The magnetic order is undecided, since the lowest states are too close to rank with confidence.", "The gap depends on the order: in r²SCAN and on the same k-points, another state, with opposed spins and no net moment, has a gap that is 0.08 eV wider.", "In r²SCAN, a gap as narrow as this crystal's is often half the real one, or less."]}, "run_times": {"this_property": ["r²SCAN single point with electric field gradients (20 atoms, 512 k-points, spin-polarised): 1.7 min on 16 vCPUs (Intel Xeon)."]}}